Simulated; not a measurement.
{"formula": "Sr2GaOsO6", "space_group": "Fm-3m", "property": "band gap", "method": {"name": "HSE06, without phonons or spin–orbit coupling", "program": "dft", "known_error": "In our one test on a magnet of a 4d or 5d metal HSE06's gap was about 2 eV wider than the measured one, and in 44 magnetic insulators of 3d metals it missed by 0.7 eV on average."}, "notes": ["Whether the gap is direct is judged in the zone of the magnetic cell, which is twice as large as the crystal's primitive cell and folds its bands.", "Spin–orbit coupling, which is left out, may change this gap.", "The remaining notes are on the crystal's structure and ground state.", "The magnetic orders were compared without spin–orbit coupling, which is strong on Os, and can change which is lowest.", "r²SCAN can choose the wrong magnetic order, or give one to a crystal that really has none."], "values": {"band_gap_eV": 2.0, "gap_type": "indirect", "least_direct_gap_eV": 2.4, "band_gap_with_spin_orbit_eV": null}, "structure": {"cell": {"a": 7.825}, "sites": [["Sr", "8c", 0.25, 0.25, 0.25], ["Ga", "4a", 0, 0, 0], ["Os", "4b", 0.5, 0.5, 0.5], ["O", "24e", 0.2503, 0, 0]], "relaxed_in": "r²SCAN", "starting_structure": "a calculated one from the Materials Project"}, "ground_state": {"method": "r²SCAN", "program": "dft", "energy_above_hull_meV_per_atom": 5, "band_gap_eV": 0.77, "band_gap_with_spin_orbit_eV": 0.8, "magnetic_order": "antiferromagnetic"}, "notes_on_the_results": {"notes": ["HSE06 with spin–orbit coupling isn't set up here for magnets. The change that the coupling makes in r²SCAN would leave a gap of 2.04 eV, but what it does to this partly filled shell there needn't hold in HSE06.", "The remaining notes are on the crystal's structure and ground state.", "The crystal lies 5 meV per atom above another structure of this formula, one from our own calculations in space group I4/m."]}, "run_times": {"this_property": ["HSE06 single point with band energies (20 atoms, 32 k-points, bands at 1 k-point, spin-polarised): 12 s on 16 vCPUs (AMD EPYC)."]}}